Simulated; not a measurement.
{"formula": "Zr2CrCo3", "space_group": "R-3m", "property": "relaxed structure and formation energy", "method": {"name": "r²SCAN", "program": "dft", "known_error": "On magnetic metals in our tests, it missed measured formation enthalpies by 0.08 eV per atom and volumes by 2% on average. Its competing phases and elements may have used any of our builds. Put on one zero, their energies agreed within 0.13 meV per atom in nine of ten, but about one magnetic run in fifty ended in another state."}, "notes": ["A learned potential took the relaxation's first steps, and DFT finished it. No distortion of lower symmetry was looked for, except any that an order of spins or orbitals brings, so the crystal may be unstable against one.", "The hull is built from a list of measured and predicted phases of these elements, in the same method. Most of those were relaxed by a learned potential and then loosely by DFT, which in a few left the potential's cell as it was.", "In our tests the cohesive energies of 22 transition metals missed by 0.4 eV per atom on average, and a compound carries its elements' errors in proportion.", "The states at the Fermi level are averaged over about 0.1 eV.", "Our list of phases has no other structure of this formula, so none was compared.", "The relaxed crystal is itself among the listed phases, one from the Materials Project.", "r²SCAN puts the magnetic metals Cr, Fe and Co too low in energy beside many of their compounds, so one that has been made can seem unstable, most of all where that element is among its competing phases. In our tests, the formation energies of CoSb, Co₂P, Zr₂Co, HfCo₂, FeGe, FeSi and Cr₃Si lay about 0.1 to 0.2 eV per atom above measured ones, but those of Pt's alloys with Cr or Fe (CrPt₃, FePt, FePt₃ and Fe₃Pt) lay about as far below.", "r²SCAN can give a metal moments that are too large, or that the real one lacks, and can choose the wrong order."], "structure": {"cell": {"a": 4.973, "c": 12.175}, "sites": [["Zr", "6c", 0, 0, 0.3748], ["Cr", "3a", 0, 0, 0], ["Co", "9d", 0.5, 0, 0.5]], "relaxed_in": "r²SCAN", "before_relaxation": {"source": "a calculated one from the Alexandria database", "space_group": "R-3m", "cell": {"a": 5.015, "c": 11.634}, "sites": [["Zr", "6c", 0, 0, 0.3726], ["Cr", "3a", 0, 0, 0], ["Co", "9d", 0.5, 0, 0.5]]}}, "values": {"formation_energy_eV_per_atom": -0.123, "energy_above_hull_meV_per_atom": 107, "cohesive_energy_eV_per_atom": 4.96, "band_gap_eV": 0.0, "states_at_fermi_level_per_eV_per_atom": 0.76, "unenhanced_sommerfeld_coefficient_mJ_per_K2_per_mol_of_atoms": 1.8, "density_g_per_cm3": 7.86, "volume_Å3_per_atom": 14.49, "magnetic_order": "ferromagnetic", "kind_of_order_is_decided_in_this_method": true, "net_moment_μB_per_formula_unit": 4.99, "dimensions_of_bonding": 3, "is_polar": false, "nearest_neighbours_Å": {"Cr–Co": 2.49, "Zr–Co": 2.91}, "neighbours": {"Zr": "9 Co (3 at 2.91 and 6 at 2.92 Å), 3 Cr at 2.92 Å and 4 Zr (3 at 3.04 and 1 at 3.05 Å)", "Cr": "6 Co at 2.49 Å and 6 Zr at 2.92 Å [icosahedron]", "Co": "2 Cr at 2.49 Å, 4 Co at 2.49 Å and 6 Zr (2 at 2.91 and 4 at 2.92 Å) [icosahedron]"}, "lowest_mixture_of_other_formulas": [{"formula": "ZrCo", "space_group": "Pm-3m", "share_of_atoms": 0.549, "formation_energy_eV_per_atom": -0.318, "structure_is_from": "the Materials Project"}, {"formula": "Zr6Co23", "space_group": "Fm-3m", "share_of_atoms": 0.284, "formation_energy_eV_per_atom": -0.195, "structure_is_from": "the Materials Project"}, {"formula": "Cr", "share_of_atoms": 0.167}], "energy_above_that_mixture_meV_per_atom": 107}, "notes_on_the_results": {"notes": ["The formation energy is relative to ω-Zr (lower in r²SCAN than its usual form), antiferromagnetic bcc Cr and ferromagnetic fcc Co (lower in r²SCAN than its usual form)."]}, "run_times": {"relaxation_and_ground_state": ["The learned potential PET-OMat, first guess at the structure, which DFT may not use (6 atoms): 10 s on 4 vCPUs (AMD EPYC).", "r²SCAN single point, 12 runs: from 6 s (6 atoms, 7×7×7 k-mesh, light settings) to 37 s (6 atoms, 7×7×7 k-mesh, spin-polarised, light settings) on 4 vCPUs (AMD EPYC), summing to 3.0 min.", "r²SCAN single point, 6 runs (12 atoms, spin-polarised): from 12 s to 26 s (both of those: 216 k-points, light settings) on 16 vCPUs (AMD EPYC), summing to 1.9 min.", "r²SCAN relaxation, 4 runs (spin-polarised): from 17 s (6 atoms, 8×8×8 k-mesh, 11 steps) to 45 s (12 atoms, 256 k-points, 8 steps) on 16 vCPUs (AMD EPYC), summing to 2.4 min.", "r²SCAN relaxation, 2 runs (6 atoms): 8 s (8×8×8 k-mesh, 4 steps) and 11 s (432 k-points, 7 steps) on 4 vCPUs (AMD EPYC).", "r²SCAN single point (6 atoms, 7×7×7 k-mesh, spin-polarised, light settings): 22 s on 4 vCPUs (AMD EPYC).", "r²SCAN single point with band energies (6 atoms, 1,024 k-points, bands at 247 k-points, spin-polarised): 17 s on 16 vCPUs (AMD EPYC).", "Together these used 89 vCPU-minutes."]}}